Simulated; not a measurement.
{"formula": "MgVCoRu", "space_group": "F-43m", "property": "orbital make-up of the electronic states", "method": {"name": "r²SCAN, with Löwdin's projections of the states", "program": "our DFT code", "known_error": "In our tests on 61 crystals, our DFT code and VASP agreed within 0.05 eV on a centre and 1 point on a share nine times in ten, but another choice of orbitals often changes a share by 10 to 60% of itself, and typically moves a centre by 0.1 eV, or by 0.3 for an early metal's d and 0.7 for a metal's p."}, "notes": ["Our DFT code projects the states on free atoms' orbitals, made orthogonal by Löwdin's method, and our own script averages over energy, so counts and shares are approximate.", "A shell's centre is the mean energy of the middle 80% of its filled states, over all its element's atoms, and its marks are the means around their 10% and 90% points. Its count includes its share of the bonds, so a formally empty shell has one too.", "Energies are from the Fermi level, and states are counted down to −12 eV, or −17 for V 3d. A shell may have gaps between its marks, so its centre is a mean and needn't be a level. Weight in a distant band can pull a mark far out, and the centre too.", "Densities of states are of both spins, and are converged to about 5%, except beside narrow peaks and in dips. Those at the Fermi level are averaged over about 0.1 eV, so beside a steep edge they take in its tail.", "The rest of the states lies in shells that aren't named, such as most elements' outer s, or in no orbital, as between the atoms. Most metals' empty p shells aren't projected on, so their neighbours' counts and shares take in part of that weight.", "The remaining notes are on the crystal's structure and ground state.", "r²SCAN puts the magnetic metals Cr, Fe and Co too low in energy beside many of their compounds, so one that has been made can seem unstable, most of all where that element is among its competing phases.", "r²SCAN can give a metal moments that are too large, or that the real one lacks, and can choose the wrong order."], "values": {"filled_shells": {"V 3d": {"electrons_per_atom": 3.9, "centre_eV": -2.3, "lower_mark_eV": -4.1, "upper_mark_eV": -0.7}, "Co 3d": {"electrons_per_atom": 7.9, "centre_eV": -1.88, "lower_mark_eV": -3.4, "upper_mark_eV": -0.7}, "Ru 4d": {"electrons_per_atom": 7.7, "centre_eV": -2.65, "lower_mark_eV": -4.2, "upper_mark_eV": -1.0}}, "states_at_the_fermi_level_per_eV_per_atom": 0.19, "mean_states_per_eV_per_atom_in_ranges_from_the_fermi_level": {"−1.5 to 0 eV": 1.06, "−0.3 to 0 eV": 0.21, "0 to 0.3 eV": 0.29, "0 to 1.5 eV": 0.97}, "shares_at_the_fermi_level_percent": {"V 3d": 34, "Co 3d": 29, "Ru 4d": 17, "the rest": 20}, "states_at_the_fermi_level_per_eV_per_atom_of_its_element": {"V 3d": 0.26, "Co 3d": 0.22, "Ru 4d": 0.13}}, "structure": {"cell": {"a": 5.919}, "sites": [["Mg", "4a", 0, 0, 0], ["V", "4b", 0.5, 0.5, 0.5], ["Co", "4c", 0.25, 0.25, 0.25], ["Ru", "4d", 0.75, 0.75, 0.75]], "relaxed_in": "r²SCAN", "starting_structure": "a calculated one from the Alexandria database"}, "ground_state": {"method": "r²SCAN", "program": "our DFT code", "energy_above_hull_meV_per_atom": 104, "magnetic_order": "antiferromagnetic"}, "notes_on_the_results": {"notes": ["Within 1.5 eV of the Fermi level the density of states, per eV and atom and averaged over about 0.1 eV, is highest (1.87) at +1.15 eV. Within 1.5 eV of the Fermi level it is lowest (0.16) at −0.05 eV."]}, "run_times": {"this_property": ["Our DFT code, r²SCAN single point with density of states, 2 runs (8 atoms, 486 k-points, 2,816-point k-mesh for the density of states, spin-polarised): 76 s to 1.9 min each on 16 vCPUs (Intel Xeon)."]}}